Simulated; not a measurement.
{"formula": "As2Se3", "space_group": "P2_1/m", "property": "orbital make-up of the electronic states", "method": {"name": "r²SCAN+rVV10, with Löwdin's projections of the states", "program": "our DFT code", "known_error": "In our tests on 61 crystals, our DFT code and VASP agreed within 0.05 eV on a centre and 1 point on a share nine times in ten, but another choice of orbitals often changes a share by 10 to 60% of itself, and typically moves a centre by 0.1 eV, or by 0.3 for an early metal's d and 0.7 for a metal's p."}, "notes": ["Our DFT code projects the states on free atoms' orbitals, made orthogonal by Löwdin's method, and our own script averages over energy, so counts and shares are approximate.", "A shell's centre is the mean energy of the middle 80% of its filled states, over all its element's atoms, and its marks are the means around their 10% and 90% points. Its count includes its share of the bonds, so a formally empty shell has one too.", "Energies are from the valence-band top, and states are counted down to −17 eV. A shell may have gaps between its marks, so its centre is a mean and needn't be a level. Weight in a distant band can pull a mark far out, and the centre too.", "The shares of the highest filled and the lowest empty state are means over any states that are degenerate with them. Those within 0.3 eV can differ, since a flatter band nearby can outweigh that state.", "The rest of the states lies in shells that aren't named, such as most elements' outer s, or in no orbital, as between the atoms.", "These states are calculated without spin–orbit coupling, which would split Se 4p."], "caution": "The crystal's structure or ground state is in some doubt; see the notes after the results.", "values": {"filled_shells": {"As 4s": {"electrons_per_atom": 1.9, "centre_eV": -10.44, "lower_mark_eV": -14.9, "upper_mark_eV": -2.2}, "As 4p": {"electrons_per_atom": 2.8, "centre_eV": null, "lower_mark_eV": null, "upper_mark_eV": -2.2}, "Se 4p": {"electrons_per_atom": 4.3, "centre_eV": -2.97, "lower_mark_eV": -6.8, "upper_mark_eV": -0.8}}, "shares_within_0.3_eV_of_the_valence_band_top_percent": {"Se 4p": 75, "As 4s": 15, "As 4p": 7, "the rest": 3}, "shares_within_0.3_eV_of_the_conduction_band_bottom_percent": {"As 4p": 57, "Se 4p": 25, "As 4s": 3, "the rest": 15}, "shares_of_the_highest_filled_state_percent": {"Se 4p": 78, "As 4s": 15, "As 4p": 5, "the rest": 3}, "shares_of_the_lowest_empty_state_percent": {"As 4p": 66, "Se 4p": 9, "As 4s": 2, "the rest": 24}}, "structure": {"cell": {"a": 6.52, "b": 15.192, "c": 9.899, "beta": 102.83}, "sites": [["As", "2e", 0.3797, 0.25, 0.2232], ["As", "2e", 0.5867, 0.25, 0.8049], ["As", "4f", 0.0931, 0.1317, 0.8226], ["As", "4f", 0.1026, 0.6186, 0.7974], ["As", "4f", 0.4092, 0.5146, 0.1784], ["Se", "2a", 0, 0, 0], ["Se", "2e", 0.192, 0.25, 0.6608], ["Se", "2e", 0.7517, 0.25, 0.3488], ["Se", "2e", 0.981, 0.25, 0.9773], ["Se", "4f", 0.2139, 0.5025, 0.6602], ["Se", "4f", 0.2576, 0.1275, 0.3503], ["Se", "4f", 0.3054, 0.6229, 0.3409], ["Se", "4f", 0.484, 0.1262, 0.9794]], "relaxed_in": "r²SCAN+rVV10", "starting_structure": "a guess, made by putting other elements into another crystal's structure, and relaxing or resizing it with learned potentials"}, "ground_state": {"method": "r²SCAN+rVV10", "program": "our DFT code", "energy_above_hull_meV_per_atom": 29, "magnetic_order": "none"}, "notes_on_the_results": {"notes": ["Part of As 4p lies far down, among the s bands, which pull its lower mark down to −11.3 eV, and can pull its centre too, which comes out at −4.57 eV, so neither is given as a value.", "The remaining notes are on the crystal's structure and ground state.", "The crystal lies 29 meV per atom above another structure of this formula, a measured one (COD 9011471) in space group P2_1/c.", "At its size, the gap in r²SCAN+rVV10 is typically 20 to 40% too narrow, by our tests, and can be under half the real one."]}, "run_times": {"this_property": ["Our DFT code, r²SCAN+rVV10 single point with density of states (40 atoms, 45 k-points, 216-point k-mesh for the density of states): 6.0 min on 16 vCPUs (AMD EPYC)."]}}